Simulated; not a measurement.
{"formula": "CdIn4As4S", "space_group": "R3m", "property": "dielectric response", "method": {"name": "r²SCAN perturbation theory for the field, and r²SCAN+rVV10 finite displacements for the vibrations, at 0 K", "program": "dft", "known_error": "In our tests against measurements, in r²SCAN, electronic permittivities were typically 5% off (81 crystals)."}, "caution": "Some of these results are doubtful; see the notes after them.", "structure": {"cell": {"a": 4.276, "c": 52.257}, "sites": [["Cd", "3a", 0, 0, 0], ["In", "3a", 0, 0, 0.1996], ["In", "3a", 0, 0, 0.3983], ["In", "3a", 0, 0, 0.6003], ["In", "3a", 0, 0, 0.7988], ["As", "3a", 0, 0, 0.1489], ["As", "3a", 0, 0, 0.5496], ["As", "3a", 0, 0, 0.748], ["As", "3a", 0, 0, 0.9504], ["S", "3a", 0, 0, 0.3504]], "relaxed_in": "r²SCAN+rVV10", "starting_structure": "a calculated one from the Materials Project"}, "values": {"static_permittivity": null, "electronic_permittivity": null, "ionic_permittivity": null, "refractive_index": null, "principal_refractive_indices": null, "birefringence": null, "reflectance_below_the_gap": null, "electronic_polarisability_Å3_per_formula_unit": null, "static_permittivity_tensor": null, "electronic_permittivity_tensor": null, "born_charges_e": null, "infrared_active_frequencies_cm-1": null, "permittivity_that_each_adds": null, "other_optical_frequencies_cm-1": null, "highest_polar_longitudinal_frequency_cm-1": null}, "ground_state": {"method": "r²SCAN+rVV10", "program": "dft", "energy_above_hull_meV_per_atom": 13, "magnetic_order": "none"}, "notes_on_the_results": {"notes": ["The numbers that follow are only as calculated, and are too unsure to count as results. In r²SCAN+rVV10 the least direct gap is only 0.16 eV, which is too small for us to rely on the response to a field. The response to a field didn't converge with the k-points. The DFT code puts the error of ε∞ at 13.", "Electronic permittivity ε∞, with the ions held: 12.08 in the plane of a and b and 10.49 along c, with a mean of 11.55. Well below the gap and above the vibrations, the mean gives a refractive index of 3.398, and the birefringence is 0.237, with the lower index for a field along c. The least direct gap is only 0.16 eV in r²SCAN, whose gaps are usually too narrow, so the electronic permittivity and the figures that follow from it may be too large. In our tests r²SCAN's ε∞ was 7% above measurement in GaAs, but 29% in Cu₂O, whose band edge has d states.", "Born charges in e, as means over directions, with their range over an element's sites: Cd +2.34, In +2.42 to +2.91, As −2.49 to −2.35, S −2.91.", "Static permittivity, with the ions free and the cell held: 15.2 in the plane of a and b and 13.9 along c, with a mean of 14.8. Of the 3.25 that the ions add to the mean permittivity, 0.82 comes from the vibration at 200 cm⁻¹ (kinetic energy 79% S and 16% Cd), 0.64 from that at 210 cm⁻¹ (66% As and 30% In) and 0.52 from that at 219 cm⁻¹ (62% As and 38% In). The polar vibrations' mean frequency, weighted by what each adds and taken over inverse squares, is 216 cm⁻¹. That leaves out those under 200 cm⁻¹, which together add only 0.10.", "Optical vibrations at Γ, without the longitudinal shift, run from 30 to 309 cm⁻¹, and number 27. The lowest optical vibration's kinetic energy is 59% In and 35% As, and the highest one's 83% S and 15% In. With the field that a long polar wave brings, the highest frequency in any direction is 323 cm⁻¹.", "The remaining notes are on the crystal's structure and ground state.", "In r²SCAN+rVV10, a gap as narrow as this crystal's is often half the real one, or less."]}, "run_times": {"this_property": ["r²SCAN+rVV10 finite-difference Γ-point phonons with their ground state (10 atoms, 169 k-points): 7.7 min on 16 vCPUs (AMD EPYC).", "r²SCAN DFPT permittivity and Born charges with their ground state, 2 runs (10 atoms): 8.4 min (169 k-points, 1,176-point k-mesh for the field's response in a reduced basis) and 9.0 min (675 k-points, 1,280-point k-mesh for the field's response in a reduced basis) on 32 vCPUs (AMD EPYC).", "Together these used 11 vCPU-hours."]}}